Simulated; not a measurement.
{"formula": "Sc2Zn5In", "space_group": "Cmcm", "property": "orbital make-up of the electronic states", "method": {"name": "r²SCAN, with Löwdin's projections of the states", "program": "our DFT code", "known_error": "In our tests on 61 crystals, our DFT code and VASP agreed within 0.05 eV on a centre and 1 point on a share nine times in ten, but another choice of orbitals often changes a share by 10 to 60% of itself, and typically moves a centre by 0.1 eV, or by 0.3 for an early metal's d and 0.7 for a metal's p."}, "notes": ["Our DFT code projects the states on free atoms' orbitals, made orthogonal by Löwdin's method, and our own script averages over energy, so counts and shares are approximate.", "A shell's centre is the mean energy of the middle 80% of its filled states, over all its element's atoms, and its marks are the means around their 10% and 90% points. Its count includes its share of the bonds, so a formally empty shell has one too.", "In our tests against measurement (in arXiv:1505.05245 and arXiv:2007.11150), r²SCAN put the d states of Zn and Cd 1.6 to 3.2 eV too high.", "Energies are from the Fermi level, and states are counted down to −17 eV. A shell may have gaps between its marks, so its centre is a mean and needn't be a level. Weight in a distant band can pull a mark far out, and the centre too.", "Densities of states are of both spins, and are converged to about 5%, except beside narrow peaks and in dips. Those at the Fermi level are averaged over about 0.1 eV, so beside a steep edge they take in its tail.", "The rest of the states lies in shells that aren't named, such as most elements' outer s, or in no orbital, as between the atoms. Most metals' empty p shells aren't projected on, so their neighbours' counts and shares take in part of that weight.", "The d shell of Sc is wide enough to take in part of the neighbours' states, so its weight in the filled states and at the Fermi level can be too high.", "These states are calculated without spin–orbit coupling, which would split In 5p."], "structure": {"cell": {"a": 4.078, "b": 15.615, "c": 8.942}, "sites": [["Sc", "4a", 0, 0, 0], ["Sc", "4c", 0, 0.1932, 0.25], ["Zn", "4c", 0, 0.3783, 0.25], ["Zn", "8f", 0, 0.1957, 0.6058], ["Zn", "8f", 0, 0.3539, 0.5216], ["In", "4c", 0, 0.543, 0.25]], "relaxed_in": "r²SCAN", "starting_structure": "a calculated one from the Alexandria database"}, "values": {"filled_shells": {"Sc 3d": {"electrons_per_atom": 2.1, "centre_eV": -1.48, "lower_mark_eV": -5.4, "upper_mark_eV": -0.2}, "Zn 3d": {"electrons_per_atom": 10.0, "centre_eV": -7.46, "lower_mark_eV": -8.0, "upper_mark_eV": -6.9}, "In 5s": {"electrons_per_atom": 1.4, "centre_eV": -6.03, "lower_mark_eV": -8.2, "upper_mark_eV": -2.6}, "In 5p": {"electrons_per_atom": 3.2, "centre_eV": -2.36, "lower_mark_eV": -5.9, "upper_mark_eV": -0.5}}, "states_at_the_fermi_level_per_eV_per_atom": 0.49, "mean_states_per_eV_per_atom_in_ranges_from_the_fermi_level": {"−1.5 to 0 eV": 0.52, "−0.3 to 0 eV": 0.6, "0 to 0.3 eV": 0.5, "0 to 1.5 eV": 0.44}, "shares_at_the_fermi_level_percent": {"Sc 3d": 58, "In 5p": 13, "Zn 3d": 1, "the rest": 28}, "states_at_the_fermi_level_per_eV_per_atom_of_its_element": {"Sc 3d": 1.13, "Zn 3d": 0.009, "In 5s": 0.009, "In 5p": 0.51}}, "ground_state": {"method": "r²SCAN", "program": "our DFT code", "energy_above_hull_meV_per_atom": 58, "magnetic_order": "none"}, "notes_on_the_results": {"notes": ["Within 1.5 eV of the Fermi level the density of states, per eV and atom and averaged over about 0.1 eV, is highest (0.66) at −0.25 eV. It stays above half of that from −1.98 to +0.47 eV, which reaches beyond those 1.5 eV. Within 1.5 eV of the Fermi level it is lowest (0.24) at +0.75 eV."]}, "run_times": {"this_property": ["Our DFT code, r²SCAN single point with density of states (16 atoms, 324 k-points, 2,312-point k-mesh for the density of states): 2.5 min on 16 vCPUs (Intel Xeon)."]}}